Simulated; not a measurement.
{"formula": "CaCu4Ga", "space_group": "Cmmm", "property": "optical response and colour of a metal", "method": {"name": "r²SCAN", "program": "dft", "known_error": "In our tests on 21 metals, its reflectance near 633 nm missed the measured one by 4 percentage points in the median, but by 19 to 28 in copper, TiN and AuAl₂, and in an earlier test by 38 in VN."}, "notes": ["The spectrum is that of independent particles, without local fields or spin–orbit coupling. The free electrons' damping isn't calculated, but taken as 0.1 eV. The transitions between bands are smeared by 0.1 eV, and their lifetimes, which would smooth peaks and dips, are left out.", "A reflectance is a flat surface's at normal incidence, and the colour is that of its mirror reflection in daylight. They and ε are means over polarisations. The film is free-standing and has that mean ε, and the sunlight is AM1.5G. The sphere is far smaller than the wavelength, and a value for a range is a mean over photon energy.", "r²SCAN puts the filled d bands of Cu too high, so any transitions from them begin too low, in a true metal by some tenths of an eV.", "The lowest plasmon is taken as the first energy at which ε₁ rises through zero with an ε₂ under 2, or under 5 if that zero is sharp. The strongest peak of energy loss can lie far higher. Over 8 eV ε₁ often grazes zero, so the plasmon can be many eV wide, and another zero could have counted. Its energy hasn't been tested against measurement."], "structure": {"cell": {"a": 5.139, "b": 8.793, "c": 4.052}, "sites": [["Ca", "2a", 0, 0, 0], ["Cu", "4f", 0.25, 0.25, 0.5], ["Cu", "4i", 0, 0.3333, 0], ["Ga", "2c", 0.5, 0, 0.5]], "relaxed_in": "r²SCAN", "starting_structure": "a guess, made by putting other elements into another crystal's structure, and relaxing or resizing it with learned potentials"}, "values": {"unscreened_plasma_energy_of_free_electrons_eV": 6.97, "least_unscreened_plasma_energy_over_polarisations_eV": 5.5, "polarisation_of_plasmon_and_onset": "along c", "lowest_plasmon_eV": 12.48, "interband_onset_eV": null, "reflectance_percent": {"450 nm": 52, "550 nm": 68, "633 nm": 78, "650 nm": 80}, "permittivity_at_633_nm": {"ε1": -12, "ε2": 7.2}, "interband_ε2": {"0.5 eV": 54, "0.75 eV": 38, "1 eV": 17, "1.25 eV": 14, "1.5 eV": 12, "2 eV": 6.5, "3 eV": 6.1, "5 eV": 5.4}, "plasmonic_quality_−ε1/ε2_at_633_nm": 1.7, "colour_CIELAB": {"L*": 86, "a*": 2, "b*": 14, "C*": 14}, "sunlight_absorbed_by_an_opaque_piece_percent": 24, "daylight_through_a_10_nm_film_percent": 45, "width_of_hyperbolic_range_eV": 0.0, "absorption_of_a_small_sphere_in_water_um2_per_um3": {"400 to 700 nm": 32, "700 to 1350 nm": 2.4}, "mean_interband_ε2_from_800_to_2500_nm": 25}, "ground_state": {"method": "r²SCAN", "program": "dft", "energy_above_hull_meV_per_atom": 0, "magnetic_order": "none"}, "notes_on_the_results": {"notes": ["The free electrons' plasma energy is 6.97 eV (5.5 along a, 7.4 along b and 7.8 along c). The plasmon is given for light polarised along c, where the crystal conducts best. With the transitions between bands, the lowest plasmon lies at 12.48 eV, where that polarisation's ε₁ rises through zero and ε₂, with the free electrons' part, is 1.0.", "Up to 8 eV, the mean ε₂ of the transitions between bands has a local peak of 6.4 at 4.6 eV. For light polarised along c, the ε₂ of the transitions between bands is already over 1 at 0.3 eV, the lowest energy that is looked at, so no onset is given. A clear window, in which it stays under 1 just above the plasmon, is looked for only where the plasmon lies under 5 eV.", "At 633 nm, depending on the polarisation, it reflects 73% along a, 80% along b and 81% along c, a contrast of 7 points by the unrounded values.", "The absorption of a small sphere of it in water has no strong, clear peak between 0.5 and 5 eV, but rises to 88 μm² per μm³ by 5 eV. The sphere's plasmon needs ε₁ near −3.5 and a small ε₂.", "From 4.00 eV to 4.62 eV, ε₁ is negative for one polarisation and positive for another. But to count as hyperbolic it has to be larger in size than ε₂ in both, and no such range is 0.05 eV wide. Within that stretch it comes nearest at 4.20 eV, where ε is 0.69 + 5.3i along a, 0.06 + 7.7i along b and −1.5 + 4.6i along c."]}, "run_times": {"this_property": ["r²SCAN single point with independent-particle optics (6 atoms, 756 k-points, 34 empty bands): 9.9 min on 4 vCPUs (AMD EPYC)."]}}